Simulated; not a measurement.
{"series": "Responses to fields and strains: ZrO2 with 2n Ho on cation sites and n anion vacancies, in a cell of 32 formula units, stress-free", "what_changes": "the number n", "about": "These values are gathered from the members' own records, and the series may have further members that aren't given here. A pair of members is compared in the methods that have both. The methods disagree on it if two put it in opposite orders, each by more than any stated margin, and it's otherwise too close to tell if one is within that margin. Signs are counted likewise. A percentage is null where the mean size is within the margin. Agreement between methods doesn't show that they're right.", "quantities": [{"quantity": "the polar phase's mean static permittivity", "methods_and_checks": ["DFT, for one domain at 0 K, from structures that the learned potential PET-MAD proposed. Each functional has its own relaxations. Against measurements, the static permittivity of stress-free cells in r²SCAN+rVV10 had errors of −31 to +145% (8 values) in HfO2 and its alloys and −11 to +27% (6 values) in ZrO2 and its alloys."], "members": [{"member": "n = 0 (Zr32O64)", "r²SCAN+rVV10": 25.0, "r²SCAN": 25.8, "PBEsol": 26.4, "LDA": 24.5, "HSE06": 24.8}, {"member": "n = 1 (Zr30Ho2O63)", "r²SCAN+rVV10": 25.3, "r²SCAN": 26.0, "PBEsol": 26.5, "LDA": 25.0, "HSE06": 25.1}, {"member": "n = 2 (Zr28Ho4O62)", "note": "Its own record lists a doubt. Of two searches for the stress-free polar phase, before any neutral vacancy was added, the less distorted cell was kept, which lay 14% of the way to another phase or variant. The other, at 28%, was 19 meV per formula unit lower in r²SCAN+rVV10.", "r²SCAN+rVV10": 25.5, "r²SCAN": 25.9, "PBEsol": 26.5, "LDA": 27.0, "HSE06": 25.0}, {"member": "n = 3 (Zr26Ho6O61)", "note": "In every method the polar cell lies 37% of the way from the pure phase to the tetragonal phase, so its piezoelectric constants can be far from an undistorted one's. Of two searches for the stress-free polar phase, before any neutral vacancy was added, the less distorted cell was kept, which lay 37% of the way to another phase or variant. The other, at 41%, was 8 meV per formula unit lower in r²SCAN+rVV10.", "r²SCAN+rVV10": 29.0, "r²SCAN": 28.8, "PBEsol": 30.1, "HSE06": 27.3}], "agreement": {"margin": 0.3, "all methods": {"on_each_member's_sign": {"agree": 4, "disagree": 0}, "on_each_pair's_order": {"agree": 3, "disagree": 0, "too_close_to_tell": 3}}, "r²SCAN against r²SCAN+rVV10": {"on_each_member's_sign": {"agree": 4, "disagree": 0}, "on_each_pair's_order": {"agree": 3, "disagree": 0, "too_close_to_tell": 3}, "mean_difference": 0.425, "mean_absolute_difference_as_percent_of_the_mean_size": 2.0, "mean_absolute_difference_in_changes_between_members_as_percent_of_their_mean_size": 27.0}, "PBEsol against r²SCAN+rVV10": {"on_each_member's_sign": {"agree": 4, "disagree": 0}, "on_each_pair's_order": {"agree": 3, "disagree": 0, "too_close_to_tell": 3}, "mean_difference": 1.17, "mean_absolute_difference_as_percent_of_the_mean_size": 4.5, "mean_absolute_difference_in_changes_between_members_as_percent_of_their_mean_size": 10.7}, "HSE06 against r²SCAN+rVV10": {"on_each_member's_sign": {"agree": 4, "disagree": 0}, "on_each_pair's_order": {"agree": 3, "disagree": 0, "too_close_to_tell": 3}, "mean_difference": -0.65, "mean_absolute_difference_as_percent_of_the_mean_size": 2.5, "mean_absolute_difference_in_changes_between_members_as_percent_of_their_mean_size": 39.3}, "LDA against r²SCAN+rVV10": {"on_each_member's_sign": {"agree": 3, "disagree": 0}, "on_each_pair's_order": {"agree": 1, "disagree": 0, "too_close_to_tell": 2}, "mean_difference": 0.233, "mean_absolute_difference_as_percent_of_the_mean_size": 3.0, "mean_absolute_difference_in_changes_between_members_as_percent_of_their_mean_size": 400.0}}}, {"quantity": "the polar phase's e33, in C/m²", "methods_and_checks": ["DFT, for one domain at 0 K, from structures that the learned potential PET-MAD proposed. Each functional has its own relaxations. Signs are for an axis along the polarisation, as counted from the fluorite structure. This quantity wasn't checked against measurements in HfO2 or ZrO2."], "members": [{"member": "n = 0 (Zr32O64)", "r²SCAN+rVV10": -1.66, "r²SCAN": -1.48, "PBEsol": -1.56, "LDA": -1.78, "HSE06": -1.41}, {"member": "n = 1 (Zr30Ho2O63)", "r²SCAN+rVV10": -1.52, "r²SCAN": -1.31, "PBEsol": -1.4, "LDA": -1.63, "HSE06": -1.22}, {"member": "n = 2 (Zr28Ho4O62)", "note": "Its own record lists a doubt. Of two searches for the stress-free polar phase, before any neutral vacancy was added, the less distorted cell was kept, which lay 14% of the way to another phase or variant. The other, at 28%, was 19 meV per formula unit lower in r²SCAN+rVV10.", "r²SCAN": -0.88, "PBEsol": -1.01, "LDA": -1.12, "HSE06": -0.78}, {"member": "n = 3 (Zr26Ho6O61)", "note": "In every method the polar cell lies 37% of the way from the pure phase to the tetragonal phase, so its piezoelectric constants can be far from an undistorted one's. Of two searches for the stress-free polar phase, before any neutral vacancy was added, the less distorted cell was kept, which lay 37% of the way to another phase or variant. The other, at 41%, was 8 meV per formula unit lower in r²SCAN+rVV10.", "r²SCAN": -0.01, "PBEsol": 0.0, "HSE06": 0.05}]}, {"quantity": "the polar phase's d33 with its plane clamped, in pm/V", "methods_and_checks": ["DFT, for one domain at 0 K, from structures that the learned potential PET-MAD proposed. Each functional has its own relaxations. Signs are for an axis along the polarisation, as counted from the fluorite structure. This quantity wasn't checked against measurements in HfO2 or ZrO2."], "members": [{"member": "n = 0 (Zr32O64)", "r²SCAN+rVV10": -4.43, "r²SCAN": -3.9, "PBEsol": -4.29, "LDA": -4.76, "HSE06": -3.56}, {"member": "n = 1 (Zr30Ho2O63)", "r²SCAN+rVV10": -4.14, "r²SCAN": -3.53, "PBEsol": -3.92, "LDA": -4.41, "HSE06": -3.15}, {"member": "n = 2 (Zr28Ho4O62)", "note": "Its own record lists a doubt. Of two searches for the stress-free polar phase, before any neutral vacancy was added, the less distorted cell was kept, which lay 14% of the way to another phase or variant. The other, at 28%, was 19 meV per formula unit lower in r²SCAN+rVV10.", "r²SCAN": -2.35, "PBEsol": -2.78, "LDA": -2.88, "HSE06": -2.03}, {"member": "n = 3 (Zr26Ho6O61)", "note": "In every method the polar cell lies 37% of the way from the pure phase to the tetragonal phase, so its piezoelectric constants can be far from an undistorted one's. Of two searches for the stress-free polar phase, before any neutral vacancy was added, the less distorted cell was kept, which lay 37% of the way to another phase or variant. The other, at 41%, was 8 meV per formula unit lower in r²SCAN+rVV10.", "r²SCAN": 0.0, "PBEsol": -0.03, "HSE06": 0.15}]}, {"quantity": "the tetragonal phase's mean static permittivity", "methods_and_checks": ["DFT, for one domain at 0 K, from structures that the learned potential PET-MAD proposed. Each functional has its own relaxations. Against measurements, the static permittivity of stress-free cells in r²SCAN+rVV10 had errors of −31 to +145% (8 values) in HfO2 and its alloys and −11 to +27% (6 values) in ZrO2 and its alloys."], "members": [{"member": "n = 0 (Zr32O64)", "r²SCAN+rVV10": 48.7, "r²SCAN": 56.8, "PBEsol": 51.5, "LDA": 40.2, "HSE06": 52.3}, {"member": "n = 1 (Zr30Ho2O63)", "r²SCAN+rVV10": 41.0, "r²SCAN": 46.8, "PBEsol": 43.5, "LDA": 35.8, "HSE06": 43.7}, {"member": "n = 2 (Zr28Ho4O62)", "r²SCAN+rVV10": 35.0, "r²SCAN": 35.7, "PBEsol": 38.9, "LDA": 32.4, "HSE06": 33.9}, {"member": "n = 3 (Zr26Ho6O61)", "note": "In r²SCAN+rVV10 it's nearer to the cubic phase than to the tetragonal one. In r²SCAN, PBEsol, LDA and HSE06 the tetragonal cell has distorted with the cell's own period, and only 43 to 74% of the Hf and Zr that could have eight bonds keep them. That can halve its permittivity.", "r²SCAN+rVV10": 32.7, "r²SCAN": 33.0, "PBEsol": 35.3, "LDA": 30.9, "HSE06": 31.2}], "agreement": {"margin": 0.4, "all methods": {"on_each_member's_sign": {"agree": 4, "disagree": 0}, "on_each_pair's_order": {"agree": 6, "disagree": 0}}, "r²SCAN against r²SCAN+rVV10": {"on_each_member's_sign": {"agree": 4, "disagree": 0}, "on_each_pair's_order": {"agree": 6, "disagree": 0}, "mean_difference": 3.72, "mean_absolute_difference_as_percent_of_the_mean_size": 9.5, "mean_absolute_difference_in_changes_between_members_as_percent_of_their_mean_size": 52.8}, "PBEsol against r²SCAN+rVV10": {"on_each_member's_sign": {"agree": 4, "disagree": 0}, "on_each_pair's_order": {"agree": 6, "disagree": 0}, "mean_difference": 2.95, "mean_absolute_difference_as_percent_of_the_mean_size": 7.5, "mean_absolute_difference_in_changes_between_members_as_percent_of_their_mean_size": 8.1}, "LDA against r²SCAN+rVV10": {"on_each_member's_sign": {"agree": 4, "disagree": 0}, "on_each_pair's_order": {"agree": 6, "disagree": 0}, "mean_difference": -4.53, "mean_absolute_difference_as_percent_of_the_mean_size": 11.5, "mean_absolute_difference_in_changes_between_members_as_percent_of_their_mean_size": 42.0}, "HSE06 against r²SCAN+rVV10": {"on_each_member's_sign": {"agree": 4, "disagree": 0}, "on_each_pair's_order": {"agree": 6, "disagree": 0}, "mean_difference": 0.925, "mean_absolute_difference_as_percent_of_the_mean_size": 5.7, "mean_absolute_difference_in_changes_between_members_as_percent_of_their_mean_size": 35.4}}}, {"quantity": "the monoclinic phase's mean static permittivity", "methods_and_checks": ["DFT, for one domain at 0 K, from structures that the learned potential PET-MAD proposed. Each functional has its own relaxations. Against measurements, the static permittivity of stress-free cells in r²SCAN+rVV10 had errors of −31 to +145% (8 values) in HfO2 and its alloys and −11 to +27% (6 values) in ZrO2 and its alloys."], "members": [{"member": "n = 0 (Zr32O64)", "r²SCAN+rVV10": 19.8, "r²SCAN": 20.1, "PBEsol": 20.6, "LDA": 19.5, "HSE06": 19.2}, {"member": "n = 1 (Zr30Ho2O63)", "r²SCAN+rVV10": 19.3, "r²SCAN": 19.7, "PBEsol": 20.2, "LDA": 19.0, "HSE06": 19.0}, {"member": "n = 2 (Zr28Ho4O62)", "r²SCAN+rVV10": 19.3, "r²SCAN": 19.8, "PBEsol": 20.2, "LDA": 19.0, "HSE06": 19.1}, {"member": "n = 3 (Zr26Ho6O61)", "r²SCAN+rVV10": 18.7, "r²SCAN": 19.1, "PBEsol": 19.5, "LDA": 18.4, "HSE06": 18.5}], "agreement": {"margin": 0.2, "all methods": {"on_each_member's_sign": {"agree": 4, "disagree": 0}, "on_each_pair's_order": {"agree": 3, "disagree": 0, "too_close_to_tell": 3}}, "r²SCAN against r²SCAN+rVV10": {"on_each_member's_sign": {"agree": 4, "disagree": 0}, "on_each_pair's_order": {"agree": 5, "disagree": 0, "too_close_to_tell": 1}, "mean_difference": 0.4, "mean_absolute_difference_as_percent_of_the_mean_size": 2.1, "mean_absolute_difference_in_changes_between_members_as_percent_of_their_mean_size": 18.2}, "PBEsol against r²SCAN+rVV10": {"on_each_member's_sign": {"agree": 4, "disagree": 0}, "on_each_pair's_order": {"agree": 5, "disagree": 0, "too_close_to_tell": 1}, "mean_difference": 0.85, "mean_absolute_difference_as_percent_of_the_mean_size": 4.4, "mean_absolute_difference_in_changes_between_members_as_percent_of_their_mean_size": 12.1}, "LDA against r²SCAN+rVV10": {"on_each_member's_sign": {"agree": 4, "disagree": 0}, "on_each_pair's_order": {"agree": 5, "disagree": 0, "too_close_to_tell": 1}, "mean_difference": -0.3, "mean_absolute_difference_as_percent_of_the_mean_size": 1.6, "mean_absolute_difference_in_changes_between_members_as_percent_of_their_mean_size": 0.0}, "HSE06 against r²SCAN+rVV10": {"on_each_member's_sign": {"agree": 4, "disagree": 0}, "on_each_pair's_order": {"agree": 3, "disagree": 0, "too_close_to_tell": 3}, "mean_difference": -0.325, "mean_absolute_difference_as_percent_of_the_mean_size": 1.7, "mean_absolute_difference_in_changes_between_members_as_percent_of_their_mean_size": 39.4}}}]}